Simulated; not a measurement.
{"formula": "K3NaSe4", "space_group": "Immm", "property": "orbital make-up of the electronic states", "method": {"name": "r²SCAN+rVV10, with Löwdin's projections of the states", "program": "our DFT code", "known_error": "In our tests on 61 crystals, our DFT code and VASP agreed within 0.05 eV on a centre and 1 point on a share nine times in ten, but another choice of orbitals often changes a share by 10 to 60% of itself, and typically moves a centre by 0.1 eV, or by 0.3 for an early metal's d and 0.7 for a metal's p."}, "notes": ["Our DFT code projects the states on free atoms' orbitals, made orthogonal by Löwdin's method, and our own script averages over energy, so counts and shares are approximate.", "A shell's centre is the mean energy of the middle 80% of its filled states, over all its element's atoms, and its marks are the means around their 10% and 90% points. Its count includes its share of the bonds, so a formally empty shell has one too.", "Energies are from the valence-band top, and states are counted down to −17 eV. A shell may have gaps between its marks, so its centre is a mean and needn't be a level. Weight in a distant band can pull a mark far out, and the centre too.", "The shares of the highest filled and the lowest empty state are means over any states that are degenerate with them. Those within 0.3 eV can differ, since a flatter band nearby can outweigh that state.", "The rest of the states lies in shells that aren't named, such as most elements' outer s, or in no orbital, as between the atoms. Most metals' empty p shells aren't projected on, so their neighbours' counts and shares take in part of that weight.", "These states are calculated without spin–orbit coupling, which would split Se 4p."], "caution": "The crystal's structure or ground state is in some doubt; see the notes after the results.", "values": {"filled_shells": {"K 3p": {"electrons_per_atom": 6.0, "centre_eV": -13.83, "lower_mark_eV": -14.1, "upper_mark_eV": -13.5}, "Se 4p": {"electrons_per_atom": 4.8, "centre_eV": -2.12, "lower_mark_eV": -4.4, "upper_mark_eV": -0.4}}, "shares_within_0.3_eV_of_the_valence_band_top_percent": {"Se 4p": 98, "the rest": 2}, "shares_within_0.3_eV_of_the_conduction_band_bottom_percent": {"Se 4p": 72, "the rest": 28}, "shares_of_the_highest_filled_state_percent": {"Se 4p": 99, "the rest": 1}, "shares_of_the_lowest_empty_state_percent": {"Se 4p": 66, "the rest": 34}}, "structure": {"cell": {"a": 4.853, "b": 5.939, "c": 17.832}, "sites": [["K", "2a", 0, 0, 0], ["K", "4j", 0.5, 0, 0.2966], ["Na", "2c", 0.5, 0.5, 0], ["Se", "8l", 0, 0.2982, 0.3758]], "relaxed_in": "r²SCAN+rVV10", "starting_structure": "a calculated one from the Alexandria database"}, "ground_state": {"method": "r²SCAN+rVV10", "program": "our DFT code", "energy_above_hull_meV_per_atom": 61, "magnetic_order": "none"}, "notes_on_the_results": {"notes": ["The highest energy at which K 3p holds most of the states is −13.26 eV, and the next band begins 1.90 eV above that.", "The remaining notes are on the crystal's structure and ground state.", "At its size, the gap in r²SCAN+rVV10 is typically 20 to 40% too narrow, by our tests, and can be under half the real one."]}, "run_times": {"this_property": ["Our DFT code, r²SCAN+rVV10 single point with density of states (8 atoms, 6×6×6 k-mesh, 12×12×12 k-mesh for the density of states): 49 s on 16 vCPUs (Intel Xeon)."]}}